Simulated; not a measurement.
{"property": "capture of carriers at a defect's level", "host": "wurtzite AlN", "formula": "AlN", "space_group": "P6_3mc", "defect": "Sc on a site of Al next to Y on a site of Al", "symbol": "Sc_Al–Y_Al", "level": "(0/-1)", "series": ["Capture at the levels of Sc_Al–Y_Al in wurtzite AlN", "Capture at the (0/-1) level of Sc_Al in wurtzite AlN, alone and with a neighbouring defect", "Capture at the (0/-1) level of Y_Al in wurtzite AlN, alone and with a neighbouring defect"], "method": "Every value is calculated by DFT, and not measured, in our plane-wave PAW DFT code. Each is under its method's name: the screened hybrid HSE06; DD-r²SCAN, which is r²SCAN with a share of 1/ε∞ = 0.236 of unscreened exact exchange; the middle-range hybrid HISS; or plain r²SCAN, whose gap is too narrow. The cell has 160 sites, on r²SCAN's lattice, with one mean-value k-point and smooth cutoffs centred on 480 eV (HSE06 and HISS) and 510 eV (DD-r²SCAN and r²SCAN). Each charge's start came from a search of many sites, shapes and spins in r²SCAN and HSE06, on an earlier build. HSE06 relaxed those starts. To find two states that a downhill path joins, one charge's structure is then given the other charge and relaxed. Each method relaxed both states at those spins, and followed each along the line through the minima, with closed shells kept unpolarised. Lower electronic states were searched for at both minima's structures, and not at the other points. The points take a looser SCF tolerance than the default, which moved a test's energy by under 0.2 meV. Where the carrier leaves its orbital on the defect, the difference of the two curves is extended as a straight line. Levels have Kumagai and Oba's correction (Phys. Rev. B 89, 195205), and count from that method's own band edges. The ions beyond the cell are added, as a second vibration that a point charge displaces, to the relaxation energies, Huang–Rhys factors, light, barriers and cross-sections. Cross-sections follow Alkauskas, Yan and Van de Walle (Phys. Rev. B 90, 075202), on each method's anharmonic curves. All take HSE06's electron–phonon coupling with the bands within 26 meV of the edge, uncorrected for the cell's charge, and a point charge's Sommerfeld factor at HSE06's harmonic mean mass. That analysis is by our own code. There is no spin–orbit coupling, dispersion term, vibrational entropy or narrowing of the gap by vibrations.", "lab_check": {"result": "This kind missed most of the marks that were set before it was compared with measurements. Only its levels passed. The figures are HSE06's, mostly for Si, Ge and GaN, and no gate oxide or silicon nitride was checked.", "levels": "Passed in HSE06 and DD-r²SCAN, and missed in the other two. 55 of 57 were found, and missed by 0.13 eV on average (10% of the gap), and by up to 0.67. DD-r²SCAN's missed by 0.13, HISS's by 0.18 and r²SCAN's by 0.28. Differences within a host missed by 0.14 eV, which is 90% of their mean size, though those over 0.2 eV had the right sign in 93% of pairs. The only three in oxides (Ga₂O₃ and ZnO) were all about 0.4 eV too shallow (34 to 71% of their depth). HSE06's gaps of GaN and AlN are 8% too narrow, and the other hybrids' 5 to 16% too wide. Oxides' gaps may be further off.", "relaxation_energies": "Missed. 20 were too large by 0.17 eV on average (53% of the measured mean), as an offset and not a factor, and the other hybrids' were larger still. In GaN about 0.07 eV of that comes from how the measured ones are defined. Changes within a host were good to 28%, and those over 0.1 eV had the right sign in 96% of pairs. Ten phonon energies were 37% too low, largely as they leave out the ions beyond the cell.", "light": "Missed. All 16 energies were too low, by 0.45 eV on average (17%; DD-r²SCAN's missed by 12% and HISS's by 11%) and by up to 1.3 in ZnO, though changes over 0.2 eV within a host all had the right sign. Ten widths in GaN were within 11% on average, but their order was unreliable.", "cross_sections": "Missed badly. 30 of 44 got a value. The 16 that release under three times their relaxation energy were off by a median factor of 10, and by up to 10⁵. The other 14 were off by a median factor of about 6,000, and by up to 10¹⁰ or more, nearly all too low, as were all 7 at attractive centres.", "barriers": "Missed. The cross-sections' own had a value for only 11, which missed by 0.02 eV on average, or as much as their size. Of the 16 classical barriers on the curves, 8 were under 0.1 eV, and the rest were 0.12 to 2.3 eV. So a high barrier or a small cross-section here doesn't show that the real capture is slow."}, "known_error": "A random sample, of 69 levels of 25 defects, was repeated in HSE06 in a cell about twice as large, at one k-point. In gaps over 2 eV the levels moved by 0.3% of the gap on average, the relaxation energies by 1.5% of their mean and the barriers by 5% of theirs. In narrower gaps those were 1.3%, 7% and 27%, the last mostly in a few cases. Cross-sections typically moved under twofold, but at worst by over 10⁵ (in Ge). By the later, fuller set of those repeats, about one in nine distances between the minima, and one in seven Huang–Rhys factors, moved by 10% or more. Searching 26 crossings in all coordinates changed their barriers by about 20% of their mean, and lowered 5 by over 0.1 eV. In a small cell, VASP's HSE06 repeated 172 sums of the two relaxation energies to 0.3% of their mean in the wider gaps, and to 0.5% in the narrower. In one more it ended in another electronic state, and was 55% higher. A barrier that rests on an extended curve is rough. Searching 61 defects again, with three times the random moves, found a lower state at 7 of their 183 stable charges (4%).", "definitions": "Q is the mass-weighted distance along the straight line from the higher charge's minimum (x = 0) to the lower's (x = 1). A charge's relaxation energy is its energy at the other's structure above its own minimum. Its phonon energy is from the cell's curvature along Q about that minimum, and its Huang–Rhys factor counts the phonons in its relaxation. A barrier on the curves is the least classical energy at which the two states meet, with the carrier at its band's edge. Tunnelling or a crossing off the line can make a real activation energy far lower, and a repulsive centre's field adds to it. Marcus's is (released − λ)²/4λ, for the mean relaxation energy λ, where the two are within twofold. A capture is inverted if it releases more than the final charge's relaxation energy. Light's energies are vertical ones, between the level and that band's edge. They're given where they lie in the gap and both charges keep the carrier on the defect, and don't show that it glows. A width is at half height, for a Gaussian. It takes one vibration along the line for all those in the cell, and so is narrower than they would give wherever soft and stiff ones both take part. A cross-section is for direct capture by many phonons alone, into one final structure, and is the coefficient over √(3kT/m), with the density-of-states mass. It leaves out capture through excited or hydrogen-like states, other vibrations, Auger capture and light, so a real one can be far larger. The carrier is taken to be in its band, though many oxides trap holes by themselves. A host's atom between the sites, with an empty site beside it, has sometimes just swung aside by about 1 Å, with its bonds whole. A small v is a vacancy.", "notes_with_values_in_HSE06_unless_they_name_another_method": ["Some of these results are doubtful; see the notes after them."], "band_gap_eV": {"HSE06": 5.59, "DD-r²SCAN": 6.65, "HISS": 6.62, "r²SCAN": 4.91}, "level_above_valence_band_eV": {"HSE06": 5.41, "DD-r²SCAN": 5.94, "HISS": 5.97, "r²SCAN": 4.81}, "distance_between_the_minima_u½Å": {"HSE06": 1.91, "DD-r²SCAN": 1.93, "HISS": 1.9, "r²SCAN": 1.91}, "longest_move_of_an_atom_Å": {"HSE06": 0.13, "DD-r²SCAN": 0.13, "HISS": 0.14, "r²SCAN": 0.13}, "part_of_each_relaxation_energy_from_ions_beyond_the_cell_eV": 0.2, "states": [{"charge": 0, "net_spin_μB": 0, "structure_in_HSE06": "One Sc lies on a 4-fold site of Al, with 5 N at 2.02 to 2.82 Å. One Y lies on a 4-fold site of Al, with 5 N at 2.15 to 2.98 Å. Those two atoms are 3.21 Å apart.", "relaxation_energy_eV": {"HSE06": 0.95, "DD-r²SCAN": 1.04, "HISS": 1.04, "r²SCAN": 0.95}, "phonon_energy_meV": {"HSE06": 41, "DD-r²SCAN": 43, "HISS": 44, "r²SCAN": 41}, "Huang_Rhys_factor": {"HSE06": 20.0, "DD-r²SCAN": 21.0, "HISS": 21.0, "r²SCAN": 20.0}}, {"charge": -1, "net_spin_μB": 1, "structure_in_HSE06": "One Sc lies on a 4-fold site of Al, with 5 N at 2.03 to 2.89 Å. One Y lies on a 4-fold site of Al, with 5 N at 2.16 to 2.93 Å. Those two atoms are 3.01 Å apart.", "relaxation_energy_eV": {"HSE06": 0.73, "DD-r²SCAN": 0.84, "HISS": 0.82, "r²SCAN": 0.73}, "phonon_energy_meV": {"HSE06": 40, "DD-r²SCAN": 43, "HISS": 43, "r²SCAN": 40}, "Huang_Rhys_factor": {"HSE06": 15.0, "DD-r²SCAN": 17.0, "HISS": 16.0, "r²SCAN": 15.0}}], "electron_capture": {"reaction": "Sc_Al–Y_Al(0) + e⁻ → Sc_Al–Y_Al(-1)", "centre": "neutral", "energy_released_eV": {"HSE06": 0.18, "DD-r²SCAN": 0.71, "HISS": 0.65, "r²SCAN": 0.1}, "barrier_rests_on_an_extended_curve_in": "DD-r²SCAN", "barrier_on_the_curves_eV": {"DD-r²SCAN": 0.01, "HISS": 0.01}, "Marcus's_barrier_eV": {"HSE06": 0.13, "DD-r²SCAN": 0.01, "HISS": 0.02, "r²SCAN": 0.16}, "absorbed_light_that_frees_the_carrier_eV": {"HSE06": 1.13, "DD-r²SCAN": 1.75, "HISS": 1.69, "r²SCAN": 1.05}, "direct_multiphonon_cross_section_at_300_K_cm²": {"HSE06": 4.9e-17, "DD-r²SCAN": 4.4e-15, "HISS": 5.5e-15, "r²SCAN": 9.2e-18}, "its_range_among_the_hybrids_in_decades": 2.1, "in_HSE06": {"coupling_eV_per_u½Å": 0.038, "coupling_taken_at": "Sc_Al–Y_Al(-1)", "Sommerfeld_factor_at_300_K": 1.0, "coefficient_at_300_K_cm³_per_s": 1.1e-09, "cross_section_cm²": {"150 K": 1.3e-17, "450 K": 1.1e-16}, "its_activation_energy_near_300_K_eV": 0.05}}, "hole_capture": {"reaction": "Sc_Al–Y_Al(-1) + h⁺ → Sc_Al–Y_Al(0)", "centre": "attractive", "energy_released_eV": {"HSE06": 5.41, "DD-r²SCAN": 5.94, "HISS": 5.97, "r²SCAN": 4.81}, "barrier_on_the_curves_eV": {"HSE06": "over 2.5", "DD-r²SCAN": "over 2.5", "HISS": "over 2.5", "r²SCAN": "over 2.5"}, "Marcus's_barrier_eV": {"HSE06": "over 2.5", "DD-r²SCAN": "over 2.5", "HISS": "over 2.5", "r²SCAN": "over 2.5"}, "emitted_light_eV": {"HSE06": 4.47, "DD-r²SCAN": 4.9, "HISS": 4.93, "r²SCAN": 3.86}, "its_width_at_0_K_eV": {"HSE06": 0.55, "DD-r²SCAN": 0.58, "HISS": 0.58, "r²SCAN": 0.55}, "doubts_on_the_cross_section": "In HSE06 the capture releases over three times its relaxation energy, where one vibration gives far too little, and other routes usually take over. An attractive centre often captures much faster through its hydrogen-like states.", "direct_multiphonon_cross_section_at_300_K_cm²": {"HSE06": "under 1e-24", "DD-r²SCAN": "under 1e-24", "HISS": "under 1e-24", "r²SCAN": "under 1e-24"}, "in_HSE06": {"coupling_eV_per_u½Å": 0.011, "coupling_taken_at": "Sc_Al–Y_Al(0)", "Sommerfeld_factor_at_300_K": 16.0}}, "agreement_between_methods": {"the_level_lies": {"in the gap's upper half": "HSE06, DD-r²SCAN, HISS and r²SCAN"}, "the_lower_barrier_on_the_curves_is": {"the electron's": "HSE06, DD-r²SCAN, HISS and r²SCAN"}, "the_electron's_capture_is": {"not inverted": "HSE06, DD-r²SCAN, HISS and r²SCAN"}, "the_hole's_capture_is": {"inverted": "HSE06, DD-r²SCAN, HISS and r²SCAN"}, "range_of_λ_among_the_hybrids_as_percent_of_its_mean": 11}, "atoms_in_HSE06": {"orbital_that_takes_the_carrier": "By Löwdin's projections at x = 0.5 and one k-point, which can make like atoms differ, it has 37% on Sc1 (mostly d) and 24% on Y1 (mostly d), and 3% on the half of the atoms that is furthest from the defect.", "bonds_and_near_distances_that_change_most_Å_from_0_to_-1": ["Sc1–Y1 3.21 → 3.01", "N2–Sc1 2.029 → 2.117", "N8–Sc1 2.822 → 2.891", "N7–Y1 2.191 → 2.251", "N3–Sc1 2.037 → 2.089", "N3–Al3 1.846 → 1.795", "N4–Y1 2.982 → 2.933"], "columns": "atom | place at x = 0, in Å from the defect's middle | move to x = 1, in Å | moments at x = 0 and 1, in μB | Bader charges likewise", "nearest_atoms": ["Sc1 | 0.82 0.48 -1.30 | 0.00 -0.11 0.06 | 0.00 0.32 | 1.92 1.66", "Y1 | -0.82 -0.48 1.30 | 0.07 -0.02 -0.11 | 0.00 0.18 | 1.99 1.88", "N1 | 2.48 -0.56 -1.79 | 0.04 -0.01 -0.02 | 0.00 0.01 | -2.34 -2.38", "N2 | 0.76 2.44 -1.79 | -0.01 -0.03 0.03 | 0.00 0.01 | -2.34 -2.38", "N3 | 0.98 0.57 0.73 | 0.06 0.08 0.09 | 0.00 0.04 | -2.19 -2.25", "N4 | -0.94 -0.54 -1.68 | -0.08 0.01 -0.05 | 0.00 0.04 | -2.35 -2.44", "N5 | -2.58 0.58 0.67 | 0.01 0.00 0.00 | 0.00 0.01 | -2.35 -2.37", "N6 | -0.80 -2.54 0.67 | -0.02 -0.07 0.02 | 0.00 0.03 | -2.35 -2.39", "N7 | -0.80 -0.46 3.49 | 0.01 0.00 -0.05 | 0.00 0.01 | -2.36 -2.38", "N8 | 0.76 0.44 -4.12 | -0.01 -0.01 -0.01 | 0.00 0.00 | -2.48 -2.48", "Al1 | -0.82 -2.36 -1.19 | 0.04 0.04 0.03 | 0.00 0.08 | 2.48 2.46", "Al2 | 2.35 -2.29 -1.14 | -0.05 0.03 0.03 | 0.00 0.06 | 2.48 2.47", "Al3 | 0.81 2.30 1.36 | 0.01 0.04 0.03 | 0.00 0.01 | 2.48 2.48"]}, "curves_in_HSE06": {"columns": "x | Q in u½Å | the cell's energy in eV above its own minimum, of Sc_Al–Y_Al(0) | of Sc_Al–Y_Al(-1). Brackets mark a point that the curve leaves out, as one charge's electrons are changing their state there or before it, and a dash one that wasn't obtained.", "points": ["-1.87 | -3.57 | 2.599 | –", "-1.37 | -2.62 | 1.399 | –", "-0.90 | -1.71 | 0.599 | (1.490)", "-0.43 | -0.83 | 0.140 | 0.906", "0.00 | 0.00 | 0.000 | 0.528", "0.25 | 0.48 | 0.047 | 0.334", "0.50 | 0.95 | 0.187 | 0.159", "0.75 | 1.43 | 0.420 | 0.042", "1.00 | 1.91 | 0.747 | 0.000", "1.46 | 2.79 | 1.597 | 0.155", "1.90 | 3.63 | 2.699 | 0.611", "2.35 | 4.48 | 4.118 | 1.407", "2.82 | 5.37 | 5.906 | 2.604"]}, "host_crystal": {"primitive_cell_Å": ["3.1071 0.0000 0.0000", "-1.5536 2.6908 0.0000", "0.0000 0.0000 4.9789"], "supercell_matrix": [[-4, 0, 0], [1, -2, 2], [2, 5, 0]], "nearest_image_Å": 12.4, "means_over_directions_in_r²SCAN": {"optical_permittivity": 4.24, "static_permittivity": 8.23, "mean_longitudinal_optical_phonon_meV": 113}, "masses_of_one_band_and_valley_in_HSE06": {"electron": {"density_of_states": 0.3, "harmonic_mean": 0.3}, "hole": {"density_of_states": 1.6, "harmonic_mean": 0.64}}}, "notes_on_the_results": {"notes_with_values_in_HSE06_unless_they_name_another_method": ["This Sc_Al–Y_Al(-1) lies 0.05 eV above the lowest that was found at that charge. The level between the two charges' lowest states is at 5.36 eV from the valence band's edge.", "When the lowest Sc_Al–Y_Al(-1) was given a hole, it relaxed to a state 0.12 eV above the lowest Sc_Al–Y_Al(0).", "In DD-r²SCAN and r²SCAN the carrier changes its orbital on the defect between the minima. The curves keep to one orbital, so barriers beyond that change are less sure."]}, "run_times": ["HSE06 relaxation and search for lower electronic states in our DFT code, 4 runs (160 atoms): 15 to 35 s each on one H100.", "HSE06 in our DFT code: both charges' relaxations, the points of both curves, and the searches for lower electronic states (160 atoms): 119 s on one H100.", "HSE06 relaxation of the perfect supercell, and band edges in the primitive cell, in our DFT code (160 atoms): 16 s on one H200.", "HSE06 electron–phonon couplings with the band edges in our DFT code (160 atoms): 97 s on one H100.", "DD-r²SCAN in our DFT code: both charges' relaxations, the points of both curves, and the searches for lower electronic states (160 atoms): 153 s on one H100.", "DD-r²SCAN relaxation of the perfect supercell, and band edges in the primitive cell, in our DFT code (160 atoms): 17 s on one H200.", "HISS in our DFT code: both charges' relaxations, the points of both curves, and the searches for lower electronic states (160 atoms): 179 s on one H100.", "HISS relaxation of the perfect supercell, and band edges in the primitive cell, in our DFT code (160 atoms): 34 s on one H200.", "r²SCAN in our DFT code: both charges' relaxations, the points of both curves, and the searches for lower electronic states (160 atoms): 482 s on 32 vCPUs (AMD EPYC 9755).", "r²SCAN relaxation of the perfect supercell, and band edges in the primitive cell, in our DFT code (160 atoms): 12 s on one H200."]}